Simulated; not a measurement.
{"formula": "ThB4O8", "space_group": "C2/c", "property": "relaxed structure and formation energy", "method": {"name": "r²SCAN", "program": "our DFT code", "known_error": "On oxides and halides in our tests, it missed measured formation enthalpies by 0.07 eV per atom and volumes by 1% on average. Its competing phases and elements may have used one too. Put on one zero, their energies agreed within 0.13 meV per atom in nine of ten, but about one magnetic run in fifty ended in another state."}, "notes": ["A learned potential took the relaxation's first steps, and DFT finished it. No distortion of lower symmetry was looked for, except any that an order of spins or orbitals brings, so the crystal may be unstable against one.", "The values with spin–orbit coupling rest on a further run, with no atom moved. All the others leave it out. In our tests on ThN and ThTe, the coupling raised the formation energy by 0.01 eV per atom in our DFT code, but by 0.06 and 0.03 in VASP.", "The hull is built from a list of measured and predicted phases of these elements, in the same method. Most of those were relaxed by a learned potential and then loosely by DFT, which in a few left the potential's cell as it was.", "In our tests the cohesive energies of Th to Cm missed by up to 1 eV per atom.", "A label such as B1 counts that element's sites, in the structure's order.", "The formation energy is relative to fcc Th, α-rhombohedral B and O₂ molecules.", "Our list of phases has no other structure of this formula, so none was compared.", "Thorium has no stable isotope, so this crystal is radioactive.", "The gap in r²SCAN is typically 20 to 30% too narrow, by our tests."], "values": {"formation_energy_eV_per_atom": -2.953, "energy_above_hull_meV_per_atom": 0, "cohesive_energy_eV_per_atom": 7.06, "band_gap_eV": 5.16, "gap_is_direct": false, "least_direct_gap_eV": 5.28, "density_g_per_cm3": 5.95, "volume_Å3_per_atom": 8.66, "magnetic_order": "none", "formation_energy_with_spin_orbit_eV_per_atom": -2.952, "band_gap_with_spin_orbit_eV": 5.11, "least_direct_gap_with_spin_orbit_eV": 5.21, "dimensions_of_bonding": 3, "is_polar": false, "nearest_neighbours_Å": {"B–O": 1.44, "Th–O": 2.39}, "neighbours": {"Th": "10 O at 2.39 to 2.88 Å [2 more O at 3.27 Å]", "B1 and B2": "4 O at 1.44 to 1.52 Å", "O1": "1 B at 1.45 Å and 3 Th (1 at 2.39, 1 at 2.41 and 1 at 2.88 Å)", "O2 and O3": "2 B at 1.44 to 1.45 Å (121 to 132° apart) and 1 Th at 2.55 to 2.60 Å", "O4": "3 B (1 at 1.49, 1 at 1.51 and 1 at 1.52 Å)"}, "shortest_distances_of_other_pairs_Å": {"Th–B": 3.06, "Th–Th": 3.99}, "lowest_mixture_of_other_formulas": [{"formula": "ThB2O5", "space_group": "C2/c", "share_of_atoms": 0.615, "formation_energy_eV_per_atom": -3.178, "structure_is_from": "the Materials Project"}, {"formula": "B2O3", "space_group": "P3_121", "share_of_atoms": 0.385, "formation_energy_eV_per_atom": -2.544, "structure_is_from": "the Materials Project"}], "energy_above_that_mixture_meV_per_atom": -19}, "structure": {"cell": {"a": 16.124, "b": 4.202, "c": 7.317, "beta": 114.66}, "sites": [["Th", "4e", 0, 0.1904, 0.25], ["B", "8f", 0.1413, 0.3104, 0.9924], ["B", "8f", 0.196, 0.1977, 0.7046], ["O", "8f", 0.0523, 0.237, 0.9873], ["O", "8f", 0.133, 0.1973, 0.798], ["O", "8f", 0.1572, 0.3504, 0.5109], ["O", "8f", 0.2161, 0.1444, 0.1676]], "relaxed_in": "r²SCAN", "before_relaxation": {"source": "a calculated one from the Materials Project", "space_group": "C2/c", "cell": {"a": 16.128, "b": 4.203, "c": 7.312, "beta": 114.63}, "sites": [["Th", "4e", 0, 0.191, 0.25], ["B", "8f", 0.1412, 0.311, 0.992], ["B", "8f", 0.196, 0.1965, 0.7041], ["O", "8f", 0.0521, 0.2378, 0.9871], ["O", "8f", 0.1328, 0.1969, 0.7975], ["O", "8f", 0.1572, 0.3497, 0.5102], ["O", "8f", 0.2161, 0.1452, 0.1675]]}}, "notes_on_the_results": {"notes": ["Through its 10 O, Th shares edges with 6 Th and 4 B, and corners with 6 B. Through its 4 O, B1 shares edges with 2 Th, and corners with 1 Th and 4 B (B–O–B 116 to 132°). Through its 4 O, B2 shares corners with 2 Th and 6 B (B–O–B 116 to 132°).", "The relaxed crystal is itself among the listed phases, one from the Materials Project, and the Materials Project or the COD lists a sample in its space group.", "No moments survive from a start with parallel spins.", "The band gap is indirect, from the zone-boundary point k = (1, 0, 0) to the zone-boundary point k = (0.5, 0.5, −0.5). The least direct gap lies at the zone-boundary point k = (1, 0, 0). Here k is in the reciprocal axes of the conventional cell."]}, "run_times": {"relaxation_and_ground_state": ["The learned potential PET-MAD, first guess at the structure, which DFT may not use (26 atoms): 17 s on 4 vCPUs (AMD EPYC).", "Our DFT code, r²SCAN single point, 2 runs (26 atoms): 9 s (48 k-points, spin-polarised) and 10 s (160 k-points) on 16 vCPUs (AMD EPYC).", "Our DFT code, r²SCAN single point (26 atoms, 24 k-points): 8 s on 4 vCPUs (AMD EPYC).", "Our DFT code, r²SCAN relaxation (26 atoms, 48 k-points, 6 steps): 6 s on 16 vCPUs (AMD EPYC).", "Our DFT code, r²SCAN single point with band energies, 2 runs (26 atoms, 48 k-points): 7 s (bands at 27 k-points) and 11 s (bands at 92 k-points) on 16 vCPUs (AMD EPYC).", "Our DFT code, r²SCAN+SOC single point with band energies (26 atoms, 24 k-points, bands at 12 k-points): 12 s on 16 vCPUs (AMD EPYC).", "Together these used 16 vCPU-minutes."]}}